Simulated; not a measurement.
{"formula": "V3Zn3N", "space_group": "Fd-3m", "property": "plasma frequency and Fermi velocity", "method": {"name": "r²SCAN", "program": "The DFT code and BoltzTraP2 26.3.1", "known_error": "In our tests on 28 metals, its plasma frequencies missed the measured ones by 13% in the median and were mostly too high, most of all in the magnets Fe and FeSn, at 1.7 and 2.6 times the measured."}, "notes": ["BoltzTraP2 interpolated the bands from 35 irreducible k-points. The sums over the Fermi surface are at 300 K, without spin–orbit coupling. The plasma frequency is Drude's, unscreened. All electrons are taken to have one mean free path λ, which isn't calculated. Correlations that make electrons heavier are left out."], "values": {"plasma_frequency_eV": 1.87, "rms_fermi_velocity_1e5_m_per_s": 1.47, "resistivity_times_mean_free_path_1e-16_ohm_m2": 22.5}, "structure": {"origin_choice": 2, "cell": {"a": 11.007}, "sites": [["V", "48f", 0.4484, 0.125, 0.125], ["Zn", "16c", 0, 0, 0], ["Zn", "32e", 0.2101, 0.2101, 0.2101], ["N", "16d", 0.5, 0.5, 0.5]], "relaxed_in": "r²SCAN", "starting_structure": "a calculated one from the Alexandria database"}, "ground_state": {"method": "r²SCAN", "program": "dft", "energy_above_hull_meV_per_atom": 48, "magnetic_order": "none"}, "notes_on_the_results": {"notes": ["On their own k-mesh, these sums have 0.73 states per eV and atom at the Fermi level."]}, "run_times": {"this_property": ["r²SCAN single point with band energies, 3 runs (28 atoms, 5×5×5 k-mesh): from 12 s (bands at 16 k-points) to 74 s (bands at 320 k-points) on 16 vCPUs (Intel Xeon), summing to 1.8 min.", "BoltzTraP2, band interpolation and Boltzmann transport, 2 runs (28 atoms, 11 bands): 5 s (35 irreducible k-points) and 6 s (16 irreducible k-points) on 4 vCPUs (AMD EPYC).", "Together these used 29 vCPU-minutes."]}}